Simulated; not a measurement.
{"material": "amorphous SiO₂/largely crystalline HfO₂ with an oxide layer of P, at 3.6×10¹⁴ cations/cm²", "family": "thinner and thicker dipole layers between amorphous silica and largely crystalline hafnia", "design": {"dopant": "P", "codopant": null, "share": 50, "cations": 4}, "added_cations_1e14_per_cm2": {"P": 3.63}, "method": "Learned potentials made this structure. NEP89 quenched the two films, and PET-MAD relaxed them, and then, with every mass set to 25 u, melted the middle of the stack at 5000 K, held it at 3200 K for 4.5 ps, cooled it to 1400 K in 9 ps and then to 100 K, and relaxed it. r²SCAN at 500 eV (PAW, Γ point, dipole correction) then relaxed it for up to 12 steps, towards 0.12 eV/Å. Atoms tagged 0 stayed where the potentials put them, and those tagged 2 moved as one body. The undoped stacks' and crystalline oxides' values were calculated beforehand in the DFT code, with the same PAW files. A threshold shift is the vacuum step of a blank, which is the same stack with a layer of HfO₂, less this stack's. In trials with P alone, at eight cations a cell, no chain of bonds joined the silica to the hafnia in 3 of 16 cells. The shift of such a cell is that of two separate faces with the oxide between them, and not of a bonded gate stack. The blank's layer has as many cations as this one. What HSE06 adds to the blank is taken from a blank with eight. No cell was tested for whether bonds still join the silica to the hafnia.", "check_against_measurements": "At this dose the method failed its check. With La, Al and Y, mean shifts from the blank were 0.165 V off, where predicting no shift gives 0.166, though the three came out in the measured order. From the stack with no layer, which wasn't the check's zero, they were 0.05 V off. The measured values were interpolated or scaled from other doses, and the other elements and quantities are unchecked at this one. No measured shift was compared for P.", "limits": "There is no silicon channel, gate metal or fixed charge, and the layer was put at the interface by hand. The potentials have no explicit long-range electrostatics. PET-MAD's energies favour large dipoles more than r²SCAN's do, so it probably exaggerates differences between layers. The slab's free faces can set its gap. The melt's height is fixed by an assumed volume for each oxide, which the added thickness mostly repeats.", "note": "This is one small glass. Its step scatters from glass to glass by 0.6 to 1.2 V, depending on the layer, so only the mean of many is a prediction. A state's shares are as the DFT code divides it among the atoms, and another division would give other shares.", "zero_of_the_shifts": "The blank only adds HfO₂ to HfO₂, which should shift nothing, yet its vacuum step lies 0.21 ± 0.05 V from that of the stack with no layer, for an unknown cause. So the zero of these shifts is unsure by about that much, and those from the blank were mostly more negative than the measured ones.", "threshold_shift_of_all_cells_V": {"mean": -0.43, "standard_error": 0.091, "cells": 123, "mean_from_the_stack_with_no_layer": -0.207}, "r2SCAN": {"vacuum_step_hafnia_less_silica_eV": 0.225, "slab_gap_eV": 3.437, "highest_filled_state_shares": {"O": 0.96, "Si": 0.0, "Hf": 0.04, "P": 0.0}, "lowest_empty_state_shares": {"O": 0.46, "Si": 0.04, "Hf": 0.48, "P": 0.01}, "threshold_shift_V": -1.142, "largest_force_left_eV_per_angstrom": 0.467, "dopants": {"P": {"effective_coordination_number": 3.95, "oxygen_bond_angstrom": 1.54, "share_of_its_oxygens_on_Si": 0.38, "share_of_its_oxygens_on_Hf": 0.62}}, "Si_O_Si_bridges": 42, "oxygens_on_one_Si": 12, "O_O_bonds": 0}, "structure_from_the_learned_potentials": {"cell_angstrom": [10.5, 10.5, 28.0], "elements": "O Si O O O O O O Si Si O O O Si O O O Si O O Si O O O Si Si O Si Si Si Si O O O O O O Si Si O Si O Si O O O O O Si Si O O O Si O O O Si O O Si O Si O O Si Si O O O O O Hf O O O Hf O O O O O O O O O Hf O Hf O O O O O O O Hf O O O O O Hf O Hf O O O Hf O Hf Hf Hf O O O Hf O Hf Hf O O O Hf Hf O Hf O Hf O O Hf O O O Hf O Hf Hf Hf O Hf O O P O O P O O O O O P O O O P", "tags": "11000011000111110101000110110001100010001001010111000100100101010110100021211122221122221212212211122111121222221212111121122122212211111212211111111111111111", "positions_angstrom": [[8.822, 4.399, 12.229], [0.704, 1.342, 9.129], [7.84, 9.416, 5.517], [8.157, 5.403, 7.306], [1.144, 0.239, 5.764], [3.814, 4.537, 5.504], [6.961, 8.724, 9.998], [7.047, 0.746, 9.381], [5.002, 1.686, 6.039], [2.759, 5.348, 6.467], [5.724, 2.92, 5.293], [4.022, 2.475, 12.873], [4.679, 9.747, 9.91], [4.065, 9.034, 11.225], [7.864, 6.533, 10.691], [6.229, 6.333, 12.676], [7.448, 3.324, 8.814], [9.021, 5.48, 11.087], [1.737, 1.59, 7.886], [3.059, 10.044, 11.937], [8.158, 5.497, 5.678], [0.932, 2.723, 5.566], [3.029, 6.828, 5.885], [9.424, 4.876, 9.653], [0.387, 7.591, 12.565], [9.995, 9.21, 8.569], [9.581, 8.537, 9.973], [1.643, 3.696, 10.891], [6.322, 9.556, 6.083], [4.019, 7.942, 6.501], [8.679, 4.283, 8.356], [5.26, 5.8, 9.903], [10.15, 6.504, 11.672], [1.177, 5.092, 6.366], [6.14, 9.698, 7.701], [0.122, 8.522, 5.521], [1.064, 0.759, 13.076], [4.744, 5.787, 8.363], [5.435, 4.437, 5.748], [9.903, 0.354, 8.619], [5.452, 5.564, 11.54], [5.652, 0.36, 5.422], [0.051, 3.935, 6.143], [5.699, 4.001, 11.702], [9.838, 3.474, 7.538], [5.266, 2.143, 10.182], [8.956, 8.503, 7.557], [1.301, 0.445, 10.336], [1.502, 10.383, 11.827], [6.314, 2.131, 8.945], [4.578, 7.365, 7.937], [5.369, 8.294, 5.669], [9.338, 4.465, 5.19], [8.208, 8.11, 10.719], [8.583, 6.984, 5.278], [2.973, 9.179, 6.41], [0.656, 2.833, 9.912], [1.333, 9.26, 6.367], [5.412, 1.902, 7.584], [3.165, 3.304, 10.604], [9.041, 8.372, 5.935], [5.097, 8.55, 12.302], [1.845, 1.586, 6.266], [9.438, 5.182, 15.35], [5.596, 4.886, 7.31], [4.535, 2.907, 11.397], [6.173, 9.884, 9.266], [3.397, 1.702, 5.856], [0.674, 8.992, 11.912], [3.217, 5.222, 8.049], [0.969, 8.95, 7.924], [6.674, 5.241, 5.049], [6.521, 7.741, 22.525], [2.058, 1.873, 15.399], [10.477, 6.003, 22.898], [4.495, 6.29, 18.55], [10.492, 0.756, 18.777], [4.028, 2.272, 19.059], [2.419, 9.499, 22.945], [5.224, 9.49, 22.894], [2.738, 4.243, 21.121], [0.018, 4.254, 20.935], [3.762, 3.939, 16.017], [10.053, 6.809, 17.23], [2.42, 5.993, 22.939], [7.994, 0.744, 21.134], [6.52, 0.742, 22.521], [7.666, 9.495, 22.951], [8.041, 5.864, 16.919], [0.024, 0.746, 20.938], [9.089, 10.216, 14.008], [10.47, 2.506, 22.889], [2.744, 0.744, 21.13], [4.628, 9.458, 14.849], [5.274, 7.736, 20.936], [7.996, 7.748, 21.14], [5.439, 0.556, 18.861], [4.093, 6.69, 14.749], [0.217, 9.664, 16.008], [5.267, 4.24, 20.928], [2.414, 2.498, 22.94], [8.299, 8.664, 12.255], [0.758, 5.26, 16.571], [6.81, 9.655, 18.881], [2.833, 3.278, 14.296], [0.026, 7.76, 20.945], [8.363, 3.927, 17.506], [7.99, 4.25, 21.128], [3.858, 5.993, 21.412], [7.661, 2.495, 22.94], [9.108, 5.998, 21.424], [1.27, 4.247, 22.518], [10.043, 4.1, 13.797], [5.273, 0.737, 20.933], [2.157, 6.614, 16.812], [5.223, 5.986, 22.89], [5.77, 7.906, 18.903], [1.366, 4.628, 14.725], [0.925, 8.399, 17.263], [5.568, 7.696, 14.058], [5.219, 2.494, 22.887], [6.293, 5.968, 16.046], [1.847, 6.857, 12.759], [1.276, 7.748, 22.528], [1.27, 0.747, 22.523], [1.456, 3.828, 17.712], [3.859, 9.494, 21.417], [7.666, 5.992, 22.949], [9.104, 2.499, 21.415], [6.92, 1.979, 18.155], [10.476, 9.506, 22.909], [3.854, 2.494, 21.41], [4.237, 9.479, 19.35], [1.264, 3.617, 12.464], [10.492, 9.334, 18.769], [0.238, 0.786, 14.87], [1.679, 1.039, 18.03], [6.516, 4.243, 22.516], [2.878, 2.487, 17.479], [9.112, 9.499, 21.429], [2.744, 7.746, 21.133], [4.284, 5.953, 16.593], [9.692, 2.413, 14.564], [7.404, 6.779, 18.493], [8.332, 2.464, 17.971], [9.256, 1.481, 17.172], [4.555, 0.379, 16.947], [4.208, 9.486, 16.317], [9.981, 7.831, 13.904], [1.798, 5.431, 10.626], [7.594, 8.222, 14.612], [5.046, 8.313, 16.944], [3.095, 7.659, 10.726], [2.637, 6.399, 11.492], [2.739, 9.213, 16.597], [9.158, 2.383, 19.308], [3.829, 5.656, 12.066], [8.702, 8.795, 13.764]]}, "structure_after_r2SCAN": {"cell_angstrom": [10.5, 10.5, 28.0], "elements": "O Si O O O O O O Si Si O O O Si O O O Si O O Si O O O Si Si O Si Si Si Si O O O O O O Si Si O Si O Si O O O O O Si Si O O O Si O O O Si O O Si O Si O O Si Si O O O O O Hf O O O Hf O O O O O O O O O Hf O Hf O O O O O O O Hf O O O O O Hf O Hf O O O Hf O Hf Hf Hf O O O Hf O Hf Hf O O O Hf Hf O Hf O Hf O O Hf O O O Hf O Hf Hf Hf O Hf O O P O O P O O O O O P O O O P", "tags": "11000011000111110101000110110001100010001001010111000100100101010110100021211122221122221212212211122111121222221212111121122122212211111212211111111111111111", "positions_angstrom": [[8.7, 4.23, 11.964], [0.704, 1.327, 9.121], [7.84, 9.416, 5.517], [8.157, 5.403, 7.306], [1.144, 0.239, 5.764], [3.814, 4.537, 5.504], [6.991, 8.812, 10.088], [7.102, 0.744, 9.323], [5.002, 1.686, 6.039], [2.759, 5.348, 6.467], [5.724, 2.92, 5.293], [3.96, 2.335, 12.698], [4.69, 9.732, 9.896], [4.093, 8.969, 11.204], [7.863, 6.562, 10.683], [6.205, 6.228, 12.712], [7.448, 3.324, 8.814], [8.977, 5.459, 11.021], [1.737, 1.59, 7.886], [3.052, 9.969, 11.881], [8.158, 5.497, 5.678], [0.932, 2.723, 5.566], [3.029, 6.828, 5.885], [9.46, 4.981, 9.568], [0.439, 7.504, 12.548], [9.995, 9.21, 8.569], [9.574, 8.519, 9.967], [1.69, 3.699, 10.737], [6.322, 9.556, 6.083], [4.019, 7.942, 6.501], [8.679, 4.283, 8.356], [5.294, 5.784, 9.884], [10.108, 6.328, 11.844], [1.177, 5.092, 6.366], [6.14, 9.698, 7.701], [0.122, 8.522, 5.521], [0.91, 0.545, 13.015], [4.744, 5.787, 8.363], [5.435, 4.437, 5.748], [9.903, 0.354, 8.619], [5.453, 5.506, 11.532], [5.652, 0.36, 5.422], [0.051, 3.935, 6.143], [5.683, 3.935, 11.633], [9.838, 3.474, 7.538], [5.277, 2.059, 10.129], [8.956, 8.503, 7.557], [1.295, 0.432, 10.318], [1.487, 10.265, 11.772], [6.338, 2.115, 8.922], [4.578, 7.365, 7.937], [5.369, 8.294, 5.669], [9.338, 4.465, 5.19], [8.218, 8.129, 10.762], [8.583, 6.984, 5.278], [2.973, 9.179, 6.41], [0.642, 2.837, 9.833], [1.333, 9.26, 6.367], [5.412, 1.902, 7.584], [3.204, 3.316, 10.424], [9.041, 8.372, 5.935], [5.118, 8.385, 12.229], [1.845, 1.586, 6.266], [9.451, 5.267, 14.868], [5.596, 4.886, 7.31], [4.521, 2.854, 11.287], [6.183, 9.9, 9.271], [3.397, 1.702, 5.856], [0.734, 8.82, 11.74], [3.217, 5.222, 8.049], [0.969, 8.95, 7.924], [6.674, 5.241, 5.049], [6.984, 7.7, 21.94], [1.969, 1.703, 15.202], [10.941, 5.961, 22.314], [4.674, 6.337, 18.174], [10.61, 0.616, 18.174], [4.381, 2.26, 18.559], [2.883, 9.458, 22.361], [5.688, 9.449, 22.31], [3.201, 4.202, 20.537], [0.482, 4.213, 20.35], [3.813, 3.731, 15.708], [10.079, 6.833, 16.837], [2.883, 5.952, 22.355], [8.457, 0.703, 20.549], [6.983, 0.701, 21.937], [8.129, 9.454, 22.366], [8.031, 6.012, 16.231], [0.488, 0.704, 20.353], [8.928, 10.053, 14.233], [10.933, 2.465, 22.304], [3.207, 0.702, 20.546], [4.264, 9.405, 14.456], [5.738, 7.694, 20.352], [8.46, 7.707, 20.556], [5.772, 0.589, 18.288], [3.871, 6.627, 14.645], [0.308, 9.863, 16.277], [5.73, 4.199, 20.344], [2.877, 2.457, 22.356], [8.374, 8.567, 12.341], [0.646, 5.041, 16.403], [7.111, 9.685, 18.087], [2.761, 3.091, 14.107], [0.49, 7.718, 20.361], [8.803, 4.06, 16.989], [8.454, 4.208, 20.544], [4.321, 5.952, 20.827], [8.124, 2.454, 22.355], [9.572, 5.957, 20.84], [1.733, 4.206, 21.933], [10.062, 4.081, 13.45], [5.736, 0.696, 20.349], [2.105, 6.318, 16.812], [5.686, 5.945, 22.306], [6.04, 7.946, 18.329], [1.341, 4.479, 14.596], [0.923, 8.232, 17.261], [5.442, 7.569, 14.132], [5.682, 2.452, 22.302], [6.145, 5.953, 15.636], [1.888, 6.769, 12.699], [1.739, 7.707, 21.944], [1.734, 0.706, 21.938], [1.488, 3.55, 17.364], [4.323, 9.453, 20.832], [8.129, 5.95, 22.364], [9.567, 2.458, 20.83], [7.202, 2.151, 17.54], [10.939, 9.465, 22.324], [4.318, 2.453, 20.826], [4.623, 9.48, 18.771], [1.333, 3.554, 12.303], [10.306, 9.261, 18.64], [0.079, 0.794, 14.817], [1.968, 0.796, 17.952], [6.979, 4.202, 21.932], [2.991, 2.247, 17.186], [9.576, 9.458, 20.844], [3.208, 7.705, 20.548], [4.14, 5.718, 16.393], [9.643, 2.392, 14.12], [7.594, 6.722, 17.939], [8.635, 2.585, 17.415], [9.485, 1.565, 16.555], [4.478, 0.376, 16.515], [4.13, 9.44, 15.975], [10.177, 7.893, 13.938], [1.786, 5.427, 10.53], [7.757, 7.826, 14.663], [5.282, 8.416, 16.35], [3.117, 7.605, 10.644], [2.658, 6.358, 11.413], [2.81, 8.936, 16.52], [9.458, 2.362, 18.714], [3.817, 5.569, 11.985], [8.767, 8.622, 13.856]]}, "run_times": ["melt and quench of 2 cells with the learned potential PET-MAD, 64 runs (158 atoms): 2,179 to 6,415 s each on 4 vCPUs (AMD EPYC, Intel Xeon).", "r²SCAN relaxation, 128 runs (158 atoms): 103 to 735 s each on 16 vCPUs (AMD EPYC, Intel Xeon).", "HSE06 single point, 4 runs (158 atoms): 361 to 470 s each on 16 vCPUs (AMD EPYC)."]}